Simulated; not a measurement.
{"formula": "NaLi4I5", "space_group": "I4/mmm", "property": "electric field gradients and quadrupole couplings", "method": {"name": "r²SCAN+rVV10", "program": "dft", "known_error": "In our tests on 74 crystals, 83 quadrupole couplings of various elements lay typically 10% from the measured ones, and within 25% four times in five, though small ones can be far off."}, "notes": ["The gradients are for atoms at rest. Vzz is the tensor's principal value of largest size. A coupling is the size of eQVzz/h, for the isotope's tabulated quadrupole moment Q (Stone, IAEA, INDC(NDS)-0833, 2021). A site's number counts its element's sites in the structure's order.", "Spin–orbit coupling is left out, which can move the gradients at and beside I. In our tests it moved some heavy elements' by next to nothing, and Bi's in Bi₂Se₃ by over half.", "The remaining notes are on the crystal's structure and ground state.", "The gap of a halide in r²SCAN+rVV10 is typically 25 to 35% too narrow, by our tests.", "With spin–orbit coupling a gap in r²SCAN+rVV10 is usually too narrow, so it needn't be nearer the real one than the gap without."], "values": {"sites": {"Na": {"Vzz_1e21_V_per_m2": 0.3, "asymmetry": 0.0, "isotope": "23Na", "quadrupole_coupling_size_MHz": 0.763, "highest_NQR_line_MHz": 0.382}, "Li1": {"Vzz_1e21_V_per_m2": -0.025, "asymmetry": 0.0, "isotope": "7Li", "quadrupole_coupling_size_MHz": 0.024, "highest_NQR_line_MHz": 0.012}, "Li2": {"Vzz_1e21_V_per_m2": 0.0}, "I1": {"Vzz_1e21_V_per_m2": 6.34, "asymmetry": 0.0, "Vzz_axis": "along c (towards a neighbouring Li)", "isotope": "127I", "quadrupole_coupling_size_MHz": 105, "highest_NQR_line_MHz": 31.6}, "I2": {"Vzz_1e21_V_per_m2": -2.86, "asymmetry": 0.0, "Vzz_axis": "along c (along its bonds to Li and Na)", "isotope": "127I", "quadrupole_coupling_size_MHz": 47.5, "highest_NQR_line_MHz": 14.3}, "I3": {"Vzz_1e21_V_per_m2": 0.85, "asymmetry": 0.0, "Vzz_axis": "along c (towards a neighbouring Li)", "isotope": "127I", "quadrupole_coupling_size_MHz": 14.2, "highest_NQR_line_MHz": 4.27}}}, "structure": {"cell": {"a": 4.303, "c": 30.162}, "sites": [["Na", "2a", 0, 0, 0], ["Li", "4e", 0, 0, 0.2014], ["Li", "4e", 0, 0, 0.3969], ["I", "2b", 0, 0, 0.5], ["I", "4e", 0, 0, 0.1043], ["I", "4e", 0, 0, 0.2989]], "relaxed_in": "r²SCAN+rVV10", "starting_structure": "a calculated one from the Alexandria database"}, "ground_state": {"method": "r²SCAN+rVV10", "program": "dft", "energy_above_hull_meV_per_atom": 11, "magnetic_order": "none"}, "notes_on_the_results": {"notes": ["By Löwdin's projections, I1's p orbital along the axis of Vzz holds 1.90 electrons, and the two across it 1.90 each on average; I2's p orbital along the axis of Vzz holds 1.90 electrons, and the two across it 1.90 each on average; I3's p orbital along the axis of Vzz holds 1.89 electrons, and the two across it 1.90 each on average. These counts move charge from anions to cations, so they compare only between sites with like neighbours, and to about 0.03 electron. In our tests an imbalance of under 0.2 electron followed the gradient poorly.", "At Li2, Vzz is under 0.005 in size, and is counted as zero."]}, "run_times": {"this_property": ["r²SCAN+rVV10 single point with electric field gradients (10 atoms, 144 k-points): 20 s on 4 vCPUs (Intel Xeon).", "r²SCAN+rVV10 single point (10 atoms, 144 k-points): 38 s on 4 vCPUs (Intel Xeon).", "Together these used 3.9 vCPU-minutes."]}}